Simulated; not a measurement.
{"formula": "TlAsO2", "space_group": "Cc", "property": "relaxed structure and formation energy", "method": {"name": "r²SCAN+rVV10", "program": "our DFT code", "known_error": "On layered crystals in our tests, it missed measured formation enthalpies by 0.08 eV per atom and volumes by 1.9% on average. Its competing phases and elements may have used any of our builds. Put on one zero, their energies agreed within 0.13 meV per atom in nine of ten, but about one magnetic run in fifty ended in another state."}, "notes": ["The values with spin–orbit coupling rest on a further run, with no atom moved. All the others leave it out. In our tests on six compounds, our DFT code and VASP differed by 0.01 eV per atom on average in the coupling's effect on the formation energy.", "The hull is built from a list of measured and predicted phases of these elements, in the same method. Most of those were relaxed by a learned potential and then loosely by DFT, which in a few left the potential's cell as it was.", "Without spin–orbit coupling, which lowers free atoms of Tl, Pb, Bi and Po, the cohesive energy is too high.", "A label such as O1 counts that element's sites, in the structure's order.", "The formation energy is relative to hcp Tl, grey As and O₂ molecules.", "The gap in r²SCAN+rVV10 is typically 20 to 30% too narrow, by our tests.", "With spin–orbit coupling a gap in r²SCAN+rVV10 is usually too narrow, so it needn't be nearer the real one than the gap without."], "values": {"formation_energy_eV_per_atom": -1.172, "energy_above_hull_meV_per_atom": 0, "cohesive_energy_eV_per_atom": 3.95, "band_gap_eV": 2.59, "gap_is_direct": false, "least_direct_gap_eV": 2.92, "density_g_per_cm3": 7.05, "volume_Å3_per_atom": 18.32, "magnetic_order": "none", "formation_energy_with_spin_orbit_eV_per_atom": -1.131, "band_gap_with_spin_orbit_eV": 2.47, "least_direct_gap_with_spin_orbit_eV": 2.81, "dimensions_of_bonding": 2, "is_polar": true, "nearest_neighbours_Å": {"As–O": 1.72, "Tl–O": 2.62}, "neighbours": {"Tl": "5 O at 2.62 to 2.97 Å [1 more O at 3.33 Å]", "As": "3 O (1 at 1.72, 1 at 1.83 and 1 at 1.84 Å) [AsO₃ trigonal pyramid]", "O1": "1 As at 1.72 Å and 4 Tl at 2.62 to 2.97 Å", "O2": "2 As at 1.83 and 1.84 Å (125° apart) and 1 Tl at 2.91 Å"}, "shortest_distances_of_other_pairs_Å": {"Tl–Tl": 3.5}, "lowest_mixture_of_other_formulas": [{"formula": "Tl3AsO4", "space_group": "P6_3", "share_of_atoms": 0.667, "formation_energy_eV_per_atom": -1.202, "structure_is_from": "the Materials Project"}, {"formula": "As2O3", "space_group": "P2_1/c", "share_of_atoms": 0.278, "formation_energy_eV_per_atom": -1.299, "structure_is_from": "the Materials Project"}, {"formula": "As", "share_of_atoms": 0.056}], "energy_above_that_mixture_meV_per_atom": -11}, "structure": {"cell": {"a": 12.633, "b": 5.181, "c": 4.737, "beta": 108.98}, "sites": [["Tl", "4a", 0, 0.2508, 0], ["As", "4a", 0.2359, 0.2855, 0.7375], ["O", "4a", 0.0957, 0.2193, 0.5798], ["O", "4a", 0.2346, 0.3798, 0.1094]], "relaxed_in": "r²SCAN+rVV10", "before_relaxation": {"source": "a calculated one, made by putting other elements into a structure from the Materials Project or the Crystallography Open Database and relaxing it with the learned potential PET-OMat", "space_group": "Cc", "cell": {"a": 12.968, "b": 5.426, "c": 4.907, "beta": 105.11}, "sites": [["Tl", "4a", 0, 0.2454, 0], ["As", "4a", 0.2236, 0.2938, 0.6814], ["O", "4a", 0.0869, 0.2309, 0.5535], ["O", "4a", 0.2258, 0.3837, 0.0497]]}}, "notes_on_the_results": {"notes": ["DFT reaches this structure both by itself and after a learned potential has taken the relaxation's first steps. No distortion of lower symmetry was looked for, except any that an order of spins or orbitals brings, so the crystal may be unstable against one.", "Through its 5 O, Tl shares edges with 4 Tl and 2 As, and corners with 4 Tl (Tl–O–Tl 128 to 132°) and 2 As. Through its 3 O, As shares edges with 2 Tl, and corners with 2 Tl and 2 As (As–O–As 125°).", "The strongest bonds, judged by their lengths, form layers, and the shortest contact between those is Tl–O at 3.33 Å.", "Learned potentials relaxed some other structures of this formula and put them higher, and DFT didn't calculate them, so one may still be lower. The nearest is in space group P2/c, and is estimated to lie about 40 meV per atom higher.", "The relaxed crystal is itself among the listed phases, one from our own calculations.", "No moments survive from a start with parallel spins.", "The band gap is indirect, from the zone-boundary point k = (0.5, 0.5, 0) to the zone-boundary point k = (0.5, 0.5, −0.5). The least direct gap lies at the zone-boundary point k = (0.5, 0.5, −0.5). Here k is in the reciprocal axes of the conventional cell."]}, "run_times": {"relaxation_and_ground_state": ["Our DFT code, r²SCAN+rVV10 single point, 3 runs (8 atoms): from 5 s (48 k-points) to 9 s (60 k-points, spin-polarised) on 4 vCPUs, summing to 21 s.", "Our DFT code, r²SCAN+rVV10 relaxation, 4 runs (8 atoms): from 9 s (48 k-points, 7 steps) to 33 s (256 k-points, 2 steps) on 4 vCPUs (Intel Xeon), summing to 81 s.", "Our DFT code, r²SCAN+rVV10 single point with band energies (8 atoms, 60 k-points, bands at 114 k-points): 9 s on 16 vCPUs (Intel Xeon).", "Our DFT code, r²SCAN+rVV10 single point with band energies (8 atoms, 60 k-points, bands at 14 k-points): 6 s on 4 vCPUs (AMD EPYC 9R45).", "Our DFT code, r²SCAN+rVV10+SOC single point with band energies (8 atoms, 48 k-points, bands at 12 k-points): 9 s on 4 vCPUs (AMD EPYC 9R45).", "Our DFT code, r²SCAN+rVV10+SOC single point with band energies (8 atoms, 48 k-points, with a search for the band edges over many further k-points): 7 s on 16 vCPUs (AMD EPYC).", "Together these used 12 vCPU-minutes."]}}